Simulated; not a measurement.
{"formula": "CrSnRuO6", "space_group": "P4_2nm", "property": "magnetic ground state among collinear orders", "method": {"name": "r²SCAN+U (U = 1 eV on Cr)", "program": "dft", "known_error": "On oxides and halides with a U in our tests, it told rightly whether a magnet has a net moment or is an antiferromagnet in 158 of 184, missed measured ordered moments by 0.3 μB on average, and gave an order to 10 of 11 that really have none. Its competing phases and elements may have used one too. Put on one zero, their energies agreed within 0.13 meV per atom in nine of ten, but about one magnetic run in fifty ended in another state."}, "notes": ["The moments are spins alone, and a site's is that within a sphere whose radius is about 0.4 of its atom's shortest bond. That holds only a third to three quarters of a 4d or 5d ion's spin.", "A label such as O1 counts that element's sites, in the structure's order.", "The values with spin–orbit coupling rest on a further run, with no atom moved and the spins started along c. All the others leave it out.", "The magnetic orders were compared without spin–orbit coupling, which is strong on Ru, and can change which is lowest."], "caution": "Some of these results are doubtful; see the notes after them.", "structure": {"cell": {"a": 4.614, "c": 9.216}, "sites": [["Cr", "2a", 0, 0, 0], ["Sn", "2a", 0, 0, 0.3306], ["Ru", "2a", 0, 0, 0.6644], ["O", "4c", 0.1857, 0.1857, 0.8306], ["O", "4c", 0.1974, 0.1974, 0.506], ["O", "4c", 0.199, 0.199, 0.1598]], "relaxed_in": "r²SCAN+U (U = 1 eV on Cr)", "starting_structure": "a calculated one from the Alexandria database"}, "values": {"magnetic_order": "ferrimagnetic", "kind_of_order_is_decided_in_this_method": true, "net_moment_μB_per_formula_unit": 0.0, "site_moments_μB": {"Cr": 2.32, "Ru": -1.5, "O1": -0.13, "O2": -0.13, "O3": -0.09}, "with_spin_orbit": {"sizes_of_spin_moments_μB": {"Cr": 2.32, "Ru": 1.5}}, "without_it_on_the_same_k_points": {"sizes_of_spin_moments_μB": {"Cr": 2.32, "Ru": 1.5}}, "list_of_orders": [{"order": "the ground state's order (spins opposed in all of the Cr–Ru pairs at 3.08 Å, all at 3.62 Å and none of the Cr–Cr pairs at 4.63 Å)", "energy_meV_per_magnetic_atom": -108}, {"order": "spins opposed in none of the Cr–Ru pairs at 3.08 Å, all at 3.62 Å and none of the Cr–Cr pairs at 4.63 Å", "energy_meV_per_magnetic_atom": -94}, {"order": "spins opposed in all of the Cr–Ru pairs at 3.08 Å, half at 3.62 Å and all of the Cr–Cr pairs at 4.63 Å", "energy_meV_per_magnetic_atom": -79}, {"order": "parallel spins", "energy_meV_per_magnetic_atom": 0}]}, "ground_state": {"method": "r²SCAN+U", "program": "dft", "energy_above_hull_meV_per_atom": 39}, "notes_on_the_results": {"notes": ["By their coarse meshes of k-points, the list's energies can be several meV off.", "Spins are opposed in all of the Cr–Ru pairs at 3.09 Å and in all at 3.60 Å.", "This is the lowest state found from 16 collinear starts. The list's distances and energies, per Cr or Ru atom, are from rougher runs with fewer k-points, on the structure relaxed from parallel spins. With the two compared states relaxed and with the full k-points, this state lies 118 meV per Cr or Ru atom below parallel spins. The list leaves out further states, from −73 up.", "The electrons with a U may settle in several states, and this is the lowest that a search found in this cell.", "The crystal has moments on Ru, which has no U, and in our tests on such compounds so narrow a gap in r²SCAN+U was typically a seventh of HSE06's."]}}